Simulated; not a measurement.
{"formula": "Lu2(CN2)3", "space_group": "R32", "property": "electronic permittivity and Born charges", "method": {"name": "HSE06 perturbation theory, with the ions held, on the structure from r²SCAN", "program": "dft", "known_error": "In our tests of HSE06 on 19 crystals without moments, the electronic permittivity was typically 2% from the measured one, and at worst 35% too low."}, "notes": ["The indices and the reflectance, at normal incidence, hold well below the gap and above the vibrations, and the polarisability is by Clausius and Mossotti's relation. A single permittivity is a mean over directions, and the single index and the reflectance follow from the mean electronic permittivity. The principal indices are listed lowest first, and the birefringence is their spread.", "Tensors have x along a and y in the plane of a and b, and a Born tensor is that of the atom at its site's listed position, with a row for each direction of the field.", "The structure's stability wasn't tested in HSE06.", "The remaining notes are on the crystal's structure and ground state.", "A real form can lie above another if it is made at high pressure or temperature. DFT can also misrank two forms, as r²SCAN puts rutile above anatase, and hcp Co above bcc.", "The gap in r²SCAN is typically 20 to 30% too narrow, by our tests."], "structure": {"cell": {"a": 6.223, "c": 14.921}, "sites": [["Lu", "6c", 0, 0, 0.173], ["C", "9d", 0.2865, 0, 0], ["N", "18f", 0.0059, 0.4287, 0.5915]], "relaxed_in": "r²SCAN", "starting_structure": "a calculated one from the Materials Project"}, "values": {"electronic_permittivity": 3.47, "refractive_index": 1.86, "principal_refractive_indices": [1.661, 1.661, 2.213], "birefringence": 0.552, "reflectance_below_the_gap": 0.091, "electronic_polarisability_Å3_per_formula_unit": 18.0, "electronic_permittivity_tensor": [[2.76, 0, 0], [0, 2.76, 0], [0, 0, 4.9]], "born_charges_e": [{"site": "Lu", "mean": 3.98, "tensor": [[3.24, 0.29, 0], [-0.29, 3.24, 0], [0, 0, 5.46]]}, {"site": "C", "mean": 2.03, "tensor": [[0.19, 0, 0], [0, 1.04, 2.01], [0, 2.0, 4.87]]}, {"site": "N", "mean": -2.34, "tensor": [[-1.74, -0.19, -1.13], [-0.24, -1.03, 0.64], [-1.08, 0.72, -4.26]]}]}, "ground_state": {"method": "r²SCAN", "program": "dft", "energy_above_hull_meV_per_atom": 47, "magnetic_order": "none"}, "notes_on_the_results": {"notes": ["The remaining notes are on the crystal's structure and ground state.", "The crystal lies 47 meV per atom above another structure of this formula, a measured one (COD 4306067) in space group R-3c."]}, "run_times": {"this_property": ["HSE06 single point (11 atoms, 16 k-points): 9 s on 16 vCPUs (Intel Xeon).", "HSE06 DFPT permittivity and Born charges with their ground state (11 atoms, 16 k-points, further k-points of its own for the field's response): 38 s on 16 vCPUs (Intel Xeon).", "Together these used 13 vCPU-minutes."]}}